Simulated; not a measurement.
{"formula": "Gd2Ge2O7", "space_group": "P-1", "property": "orbital make-up of the electronic states", "method": {"name": "r²SCAN, with Löwdin's projections of the states", "program": "our DFT code", "known_error": "In our tests on 61 crystals, our DFT code and VASP agreed within 0.05 eV on a centre and 1 point on a share nine times in ten, but another choice of orbitals often changes a share by 10 to 60% of itself, and typically moves a centre by 0.1 eV, or by 0.3 for an early metal's d and 0.7 for a metal's p."}, "notes": ["Our DFT code projects the states on free atoms' orbitals, made orthogonal by Löwdin's method, and our own script averages over energy, so counts and shares are approximate.", "A shell's centre is the mean energy of the middle 80% of its filled states, over all its element's atoms, and its marks are the means around their 10% and 90% points. Its count includes its share of the bonds, so a formally empty shell has one too.", "What a shell has below the lowest energy that is counted, as in the 2s bands of N, O and F, is left out, so its count can be short.", "r²SCAN puts Gd's filled 4f states about 3 eV too high, and its empty ones too low.", "Energies are from the valence-band top, and states are counted down to −12 eV, or −17 for Ge 4s. A shell may have gaps between its marks, so its centre is a mean and needn't be a level. Weight in a distant band can pull a mark far out, and the centre too.", "The shares of the highest filled and the lowest empty state are means over any states that are degenerate with them. Those within 0.3 eV can differ, since a flatter band nearby can outweigh that state.", "The d shell of Gd is wide enough to take in part of the neighbours' states, so its weight in the filled states can be too high.", "These states are calculated without spin–orbit coupling, which would split Gd 4f.", "The remaining notes are on the crystal's structure and ground state.", "The gap in r²SCAN is typically 20 to 30% too narrow, by our tests.", "r²SCAN can choose the wrong magnetic order, or give one to a crystal that really has none."], "caution": "Some of these results are doubtful; see the notes after them.", "values": {"filled_shells": {"Gd 5d": {"electrons_per_atom": 1.1, "centre_eV": -2.75, "lower_mark_eV": -5.0, "upper_mark_eV": -1.1}, "Gd 4f": {"electrons_per_atom": 7.1, "centre_eV": -2.37, "lower_mark_eV": -2.8, "upper_mark_eV": -1.7}, "Ge 4s": {"electrons_per_atom": 0.5, "centre_eV": -6.9, "lower_mark_eV": -8.9, "upper_mark_eV": -5.3}, "Ge 4p": {"electrons_per_atom": 1.0, "centre_eV": -3.95, "lower_mark_eV": -5.2, "upper_mark_eV": -2.2}, "O 2p": {"electrons_per_atom": 5.0, "centre_eV": -2.24, "lower_mark_eV": -5.1, "upper_mark_eV": -0.6}}, "shares_within_0.3_eV_of_the_valence_band_top_percent": {"O 2p": 94, "Gd 4f": 2, "Gd 5d": 2, "Ge 4p": 1, "the rest": 2}, "shares_within_0.3_eV_of_the_conduction_band_bottom_percent": {"Gd 4f": 25, "Ge 4s": 18, "O 2p": 11, "Ge 4p": 3, "Gd 5d": 2, "the rest": 40}, "shares_of_the_highest_filled_state_percent": {"O 2p": 95, "Gd 4f": 3, "the rest": 2}, "shares_of_the_lowest_empty_state_percent": {"Ge 4s": 21, "O 2p": 11, "Gd 4f": 6, "Ge 4p": 3, "Gd 5d": 2, "the rest": 57}}, "structure": {"cell": {"a": 6.842, "b": 6.842, "c": 12.448, "alpha": 96.01, "beta": 90.9, "gamma": 91.59}, "sites": [["Gd", "2i", 0.0438, 0.3341, 0.1146], ["Gd", "2i", 0.1157, 0.1093, 0.3614], ["Gd", "2i", 0.3141, 0.8349, 0.1131], ["Gd", "2i", 0.3872, 0.1801, 0.633], ["Ge", "2i", 0.1298, 0.6353, 0.3791], ["Ge", "2i", 0.1638, 0.1403, 0.8844], ["Ge", "2i", 0.3804, 0.7042, 0.5962], ["Ge", "2i", 0.4904, 0.6559, 0.827], ["O", "2i", 0.0001, 0.6664, 0.0808], ["O", "2i", 0.0057, 0.0242, 0.1865], ["O", "2i", 0.0534, 0.2094, 0.5687], ["O", "2i", 0.0563, 0.4176, 0.3045], ["O", "2i", 0.2202, 0.8898, 0.63], ["O", "2i", 0.2353, 0.0902, 0.0129], ["O", "2i", 0.277, 0.8011, 0.3131], ["O", "2i", 0.2961, 0.71, 0.9114], ["O", "2i", 0.2875, 0.5556, 0.4808], ["O", "2i", 0.3411, 0.4976, 0.1231], ["O", "2i", 0.3671, 0.2029, 0.8139], ["O", "2i", 0.4046, 0.5344, 0.6928], ["O", "2i", 0.3832, 0.1445, 0.2208], ["O", "2i", 0.4211, 0.1588, 0.4475]], "relaxed_in": "r²SCAN", "starting_structure": "a calculated one from the Open Quantum Materials Database"}, "ground_state": {"method": "r²SCAN", "program": "our DFT code", "energy_above_hull_meV_per_atom": 11, "magnetic_order": "ferrimagnetic", "kind_of_order_is_decided_in_this_method": false}, "notes_on_the_results": {"notes": ["The rest of the states lies in shells that aren't named, such as most elements' outer s, or in no orbital, as between the atoms. At the conduction-band bottom it is so large that the named shells are a poor description. Most metals' empty p shells aren't projected on, so their neighbours' counts and shares take in part of that weight.", "The remaining notes are on the crystal's structure and ground state.", "The crystal lies 11 meV per atom above another structure of this formula, one from OQMD in space group P4_12_12.", "The magnetic order is undecided, since the lowest states are too close to rank with confidence. Its opposed Gd moments are equal, as in an antiferromagnet, and it counts as ferrimagnetic only because no symmetry relates their sites."]}, "run_times": {"this_property": ["Our DFT code, r²SCAN single point with density of states (44 atoms, 48 k-points, 320-point k-mesh for the density of states, spin-polarised): 14 min on 16 vCPUs (Intel Xeon)."]}}